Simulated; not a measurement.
{"formula": "LaCoNiP2", "space_group": "I-4m2", "property": "magnetic moments under pressure", "method": {"name": "r²SCAN, from cells of slightly less and more volume with the shape and atoms relaxed, at 0 K", "program": "dft", "known_error": "In our tests of r²SCAN on three strongly magnetic metals, the net moment's fall with pressure was within 12% of the measured one in two of them, but three times too small in YFe₂, and in 29 crystals whose d ln m/d ln V was 1 or more, another meta-GGA found no magnetic order in half, and typically differed by a factor of two in the rest."}, "notes": ["The remaining notes are on the crystal's structure and ground state.", "r²SCAN puts the magnetic metals Cr, Fe and Co too low in energy beside many of their compounds, so one that has been made can seem unstable, most of all where that element is among its competing phases.", "r²SCAN can give a metal moments that are too large, or that the real one lacks, and can choose the wrong order."], "structure": {"cell": {"a": 3.809, "c": 11.115}, "sites": [["La", "2a", 0, 0, 0], ["Co", "2c", 0, 0.5, 0.25], ["Ni", "2d", 0, 0.5, 0.75], ["P", "4e", 0, 0, 0.3554]], "relaxed_in": "r²SCAN", "starting_structure": "a calculated one from the Alexandria database"}, "values": {"log_moment_slope_with_log_volume": 0.02, "hydrostatic_bulk_modulus_GPa": 118}, "ground_state": {"method": "r²SCAN", "program": "dft", "energy_above_hull_meV_per_atom": 10, "magnetic_order": "ferromagnetic"}, "notes_on_the_results": {"notes": ["With 2% less and more volume (steps of 0.02 in ln V), and the shape and atoms relaxed, in the same magnetic order, the pressure changes by +2.44 and −2.26 GPa, which is a bulk modulus of 118 GPa. Each 1% of volume changes a by 0.23% and c by 0.54%.", "The integral of the spin density's size, which is 0.39 μB per atom, changes by +0.04% when squeezed and by +0.13% when stretched, so d ln m/d ln V is 0.02. The net moment changes by +0.003 and 0.000 μB per formula unit."]}, "run_times": {"this_property": ["r²SCAN relaxation in a fixed cell, 7 runs (5 atoms, 1,125 k-points, spin-polarised): from 11 s (1 step) to 15 s (2 steps) on 16 vCPUs (AMD EPYC), summing to 90 s."]}}